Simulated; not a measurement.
{"formula": "Ba2UO2(PO4)2", "space_group": "C2/m", "property": "Bader charges", "method": {"name": "r²SCAN, with Bader's analysis of the density", "program": "our DFT code", "known_error": "In our tests on over 100 crystals, our DFT code's and VASP's mean charges of an element differed by 0.01 e in the median, and by about 0.3 e at most, in perchlorates, where our DFT code's match a calculation with all the electrons."}, "notes": ["Sites are numbered by element in the order of the structure's list, and are given only where an element's atoms differ by 0.05 e or more.", "A Bader charge is not an oxidation state: in a salt it's usually smaller, and in an alloy it also counts how the atoms share the space.", "Our own script averages the atoms' charges, and gives any maximum of the density on a bond between two like atoms of a non-metal or metalloid to those atoms.", "The values leave out spin–orbit coupling.", "The remaining notes are on the crystal's structure and ground state.", "A real form can lie above another if it is made at high pressure or temperature. DFT can also misrank two forms, as r²SCAN puts rutile above anatase, and hcp Co above bcc.", "Where empty 5f levels set the gap, that in r²SCAN can be far narrower than a hybrid functional's, and we haven't tested it against measurement.", "With spin–orbit coupling a gap in r²SCAN is usually too narrow, so it needn't be nearer the real one than the gap without."], "caution": "The crystal's structure or ground state is in some doubt; see the notes after the results.", "structure": {"cell": {"a": 12.634, "b": 5.457, "c": 7.004, "beta": 103.1}, "sites": [["Ba", "4i", 0.3382, 0, 0.2942], ["U", "2a", 0, 0, 0], ["P", "4i", 0.3518, 0, 0.7758], ["O", "4i", 0.0302, 0, 0.7625], ["O", "4i", 0.244, 0, 0.6264], ["O", "4i", 0.4486, 0, 0.6811], ["O", "8j", 0.1425, 0.2733, 0.0845]], "relaxed_in": "r²SCAN", "starting_structure": "a measured one from the Crystallography Open Database"}, "values": {"mean_charges_e": {"Ba": 1.71, "U": 3.07, "P": 3.86, "O": -1.42}, "charges_of_unlike_sites_e": {"O1": -0.94, "O2": -1.57, "O3": -1.57, "O4": -1.51}, "mean_basin_volumes_Å3": {"Ba": 24.9, "U": 14.9, "P": 2.9, "O": 16.4}}, "ground_state": {"method": "r²SCAN", "program": "our DFT code", "energy_above_hull_meV_per_atom": 6, "magnetic_order": "none"}, "notes_on_the_results": {"notes": ["The remaining notes are on the crystal's structure and ground state.", "The crystal lies 6 meV per atom above another structure of this formula, a measured one (COD 4340351) in space group P-1."]}, "run_times": {"this_property": ["Our DFT code, r²SCAN single point with Bader charges (15 atoms, 192 k-points): 15 s on 16 vCPUs (AMD EPYC)."]}}